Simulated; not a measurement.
{"formula": "Hg2As3Br", "space_group": "C2/c", "property": "point defect", "of": {"defect": "Se on Br's site"}, "method": {"name": "HSE06 supercell at one k-point, with the atoms held where r²SCAN+rVV10 left them after a search in PBEsol, and corrected for its size", "program": "VASP 6.6.1, with our DFT code for the band gap and the permittivities, and pydefect 0.10.1 for the correction"}, "notes": ["Charges from +1 to −1 were calculated, in a supercell of 48 atoms whose images lie 10.6 Å apart. There, at one mean-value k-point, away from Γ, VASP relaxed eleven defect structures with PBEsol, and then, with r²SCAN+rVV10, the best at each charge that the defect held. A relaxation stops, often at its first step in the second functional, once it is predicted to gain under 4 meV more in the first or 8 meV in the second, and that gain is counted. One that runs out of steps may have up to 50 meV left. The size correction (after Kumagai and Oba) uses a static permittivity of 18 to 21 by axis.", "VASP then ran HSE06 on four of the defect's structures and on the perfect cell, with the atoms held. Those are the states that were stable in r²SCAN or might become so, and the hybrid hasn't tested any other charge. The valence-band top is the perfect cell's highest level, moved by r²SCAN's step from its k-point to the true top, and the gap of 1.5 eV is HSE06's by our DFT code. These values leave out spin–orbit coupling, which hardly changes the ground state's gap.", "The remaining notes are on the crystal's structure and ground state.", "Without spin–orbit coupling, a narrow gap in r²SCAN+rVV10 of a compound of Sb, Te, Hg or Tl can be too wide as well as too narrow."], "caution": "Some of these results are doubtful; see the notes after them.", "values": {"host_band_gap_eV": 1.46, "stable_charges": [1, -1], "transition_levels": [{"charges": "+1/-1", "above_valence_band_eV": 0.65, "below_conduction_band_eV": 0.81}]}, "structure": {"cell": {"a": 8.121, "b": 9.32, "c": 8.171, "beta": 99.25}, "sites": [["Hg", "8f", 0.2213, 0.1321, 0.1538], ["As", "4e", 0, 0.295, 0.25], ["As", "8f", 0.1292, 0.4387, 0.4855], ["Br", "4e", 0, 0.8653, 0.25]], "relaxed_in": "r²SCAN+rVV10", "starting_structure": "a calculated one from the Materials Project"}, "ground_state": {"method": "r²SCAN+rVV10", "program": "our DFT code", "energy_above_hull_meV_per_atom": 0, "magnetic_order": "none"}, "notes_on_the_results": {"notes": ["As the Fermi level rises through the gap, the defect's charge goes from +1 to −1. (+1/−1) lies 0.65 eV above the valence-band top and 0.81 eV below the conduction-band bottom. It takes more than one electron at once (negative U), and there the charge 0 lies 0.39 eV higher.", "Counting from the valence-band top, the study from r²SCAN+rVV10's energies, in the same gap, has (+1/−1) at 0.47 eV.", "At a charge of −1, it has 5 Hg at 2.73 to 3.19 Å and 1 As at 3.80 Å, where Br had 6 Hg at 3.15 to 3.49 Å and 2 As at 3.81 Å (of which 1 Hg is now 3.74 Å away and 1 As is now 4.08 Å away). At a charge of +1, it has 1 As at 2.39 Å and 3 Hg at 2.61 to 3.30 Å, where Br had 6 Hg at 3.15 to 3.49 Å and 2 As at 3.81 Å (of which 3 Hg are now 3.48 to 5.36 Å away and 2 As are now 4.17 to 5.10 Å away), and lies 2.1 Å off the site, and one Hg atom has moved 0.9 Å away from the defect's site.", "At a charge of +1 it has moved so far that it is really an interstitial beside a vacancy. Only the nearest neighbours are listed, so longer bonds may be left out.", "The remaining notes are on the crystal's structure and ground state.", "Learned potentials relaxed some other structures of this formula and put them higher, and DFT didn't calculate them, so one may still be lower."], "on_the_method": {"known_error": "Only two deep acceptors' levels were checked, which were 0.06 and 0.13 eV deeper than measured."}}, "run_times": {"this_property": ["Our DFT code, r²SCAN single point, 2 runs (12 atoms): 11 s (32 k-points) and 27 s (147 k-points) on 4 vCPUs (AMD EPYC).", "Our DFT code, r²SCAN single point with band energies, 3 runs (12 atoms, 32 k-points): from 8 s (bands at 55 k-points) to 11 s (bands at 72 k-points) on 16 vCPUs (AMD EPYC), summing to 28 s.", "Our DFT code, HSE06 single point with band energies (12 atoms, 63 k-points, bands at 8 k-points): 3.6 min on 16 vCPUs (AMD EPYC).", "Our DFT code, r²SCAN single point with band energies (12 atoms, 75 k-points, bands at 4 k-points): 18 s on 4 vCPUs (Intel Xeon).", "Our DFT code, r²SCAN DFPT Γ-point phonons, permittivity and Born charges with their ground state (12 atoms, 75 k-points, further k-points of its own for the field's response): 3.1 min on 16 vCPUs (Intel Xeon).", "pydefect, finite-size charge corrections, 15 runs: 2 to 3 s each on 4 vCPUs, summing to 33 s.", "Its runs, timed or not, include those on the perfect crystal, and the semilocal search for the defect's structures."]}}